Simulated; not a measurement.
{"formula": "SrSnTeO6", "space_group": "P312", "property": "dielectric response", "method": {"name": "r²SCAN perturbation theory, at 0 K", "program": "dft", "known_error": "In our tests against measurements, in r²SCAN, electronic permittivities of main-group and closed-shell compounds were typically 4% too high (65 crystals), and static ones under 20 were 4% off (85, mostly measured at room temperature)."}, "notes": ["The indices and the reflectance, at normal incidence, hold well below the gap and above the vibrations, and the polarisability is by Clausius and Mossotti's relation. A single permittivity is a mean over directions, and the single index and the reflectance follow from the mean electronic permittivity. The principal indices are listed lowest first, and the birefringence is their spread.", "Tensors have x along a and y in the plane of a and b, and a Born tensor is that of the atom at its site's listed position, with a row for each direction of the field.", "The listed frequencies are harmonic, at Γ and transverse, with each degenerate set given once. Stability away from Γ wasn't calculated.", "The static permittivity is for a cell that keeps its shape, so it leaves out any part from a piezoelectric strain.", "The values leave out spin–orbit coupling.", "The remaining notes are on the crystal's structure and ground state.", "The gap in r²SCAN is typically 20 to 30% too narrow, by our tests."], "structure": {"cell": {"a": 5.319, "c": 5.368}, "sites": [["Sr", "1a", 0, 0, 0], ["Sn", "1d", "1/3", "2/3", 0.5], ["Te", "1f", "2/3", "1/3", 0.5], ["O", "6l", 0.3847, 0.0186, 0.705]], "relaxed_in": "r²SCAN", "starting_structure": "a calculated one, made by putting other elements into a structure from the Materials Project or the Crystallography Open Database and relaxing it with the learned potential PET-OMat"}, "values": {"static_permittivity": 8.72, "electronic_permittivity": 3.23, "ionic_permittivity": 5.49, "refractive_index": 1.8, "principal_refractive_indices": [1.687, 1.849, 1.849], "birefringence": 0.163, "reflectance_below_the_gap": 0.081, "electronic_polarisability_Å3_per_formula_unit": 13.4, "static_permittivity_tensor": [[9.54, 0, 0], [0, 9.54, 0], [0, 0, 7.06]], "electronic_permittivity_tensor": [[3.42, 0, 0], [0, 3.42, 0], [0, 0, 2.84]], "born_charges_e": [{"site": "Sr", "mean": 2.67, "tensor": [[2.44, 0, 0], [0, 2.44, 0], [0, 0, 3.11]]}, {"site": "Sn", "mean": 3.75, "tensor": [[4.44, 0, 0], [0, 4.44, 0], [0, 0, 2.35]]}, {"site": "Te", "mean": 4.65, "tensor": [[5.29, 0, 0], [0, 5.29, 0], [0, 0, 3.38]]}, {"site": "O", "mean": -1.84, "tensor": [[-1.61, -0.1, 0.36], [-0.1, -2.44, 0.15], [0.43, 0.12, -1.47]]}], "infrared_active_frequencies_cm-1": [127, 131, 146, 210, 268, 288, 326, 469, 527, 547, 568, 620, 662], "permittivity_that_each_adds": [1.28, 0.6, 0.42, 0.11, 0.01, 0.98, 0.33, 0.21, 1.12, 0.22, 0.0, 0.14, 0.05], "other_optical_frequencies_cm-1": [308, 627, 686], "highest_polar_longitudinal_frequency_cm-1": 708}, "ground_state": {"method": "r²SCAN", "program": "dft", "energy_above_hull_meV_per_atom": 0, "magnetic_order": "none"}, "notes_on_the_results": {"notes": ["Of the 5.49 that the ions add to the mean permittivity, 1.28 comes from the vibration at 127 cm⁻¹ (kinetic energy 79% Sr), 1.12 from that at 527 cm⁻¹ (88% O) and 0.98 from that at 288 cm⁻¹ (51% O and 42% Sn). The polar vibrations' mean frequency, weighted by what each adds and taken over inverse squares, is 187 cm⁻¹.", "The lowest optical vibration's kinetic energy is 79% Sr, and the highest one's 100% O."]}, "run_times": {"this_property": ["r²SCAN DFPT Γ-point phonons, permittivity and Born charges with their ground state (9 atoms, 81 k-points, further k-points of its own for the field's response): 53 s on 4 vCPUs (Intel Xeon 6975P-C)."]}}